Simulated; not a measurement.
{"formula": "YCrS3", "space_group": "Pnma", "property": "surface energy and band edges", "of": {"face": "(0 1 0)", "terminations": ["S, with Cr at 0.53 Å beneath it as cut", "YS, with S at 1.74 Å beneath it as cut"]}, "method": {"name": "r²SCAN on a slab", "program": "dft"}, "notes": ["The cut breaks 14.3 Y–S (2.76 to 3.16 Å) and 4.8 Cr–S (2.41 Å) bonds per nm², for the two new faces together.", "The slab's two sides differ, so its energy and stress are their means, and any pair of numbers is in the order of the terminations.", "The slab is bare and stoichiometric. A learned potential (PET-OMat) chose its cut.", "The remaining notes are on the crystal's structure and ground state.", "r²SCAN can choose the wrong magnetic order, or give one to a crystal that really has none."], "caution": "Some of these results are doubtful; see the notes after them.", "values": {"mean_surface_energy_J_per_m2": null, "ionisation_energy_eV": null, "electron_affinity_eV": null}, "structure": {"cell": {"a": 6.785, "b": 9.063, "c": 6.201}, "sites": [["Y", "4c", 0.1023, 0.25, 0.4594], ["Cr", "4a", 0, 0, 0], ["S", "4c", 0.4679, 0.25, 0.6268], ["S", "8d", 0.1876, 0.5582, 0.6778]], "relaxed_in": "r²SCAN", "starting_structure": "a calculated one from the Alexandria database", "slab": {"atoms": 60, "thickness_A": 27.2, "surface_cell": {"a": 6.2, "b": 6.79, "gamma": 90.0}}}, "ground_state": {"method": "r²SCAN", "program": "dft", "energy_above_hull_meV_per_atom": 19, "magnetic_order": "ferromagnetic", "kind_of_order_is_decided_in_this_method": false}, "notes_on_the_results": {"notes": ["As cut, the slab has an electric field inside, from a polar cut or from charge that passes between its sides, and it wasn't relaxed. Another termination of this face needn't have one. Such a field tilts a slab's levels, and makes its energy depend on its thickness. So its figures are unreliable, and none is given as a value.", "The remaining notes are on the crystal's structure and ground state.", "The magnetic order is undecided, since the lowest states are too close to rank with confidence.", "The gap depends on the order: in r²SCAN and on the same k-points, another state, with opposed spins and no net moment, has a gap that is 0.23 eV wider.", "Without a U, the gap in r²SCAN of a compound with moments on an open d shell can be several times too narrow."], "on_the_method": {"known_error": "None applies, since it gives no value."}}, "run_times": {"this_property": ["The learned potential PET-OMat, first guess at the structure, which DFT may not use (20 atoms): 11 s on 4 vCPUs (AMD EPYC).", "The learned potential PET-OMat, screening and relaxations of candidate slabs, 4 runs: from 94 s (at most 96 atoms, 1 face) to 5.0 min (at most 96 atoms, 13 faces) on 16 vCPUs, summing to 11 min.", "r²SCAN relaxation in a fixed cell, 8 runs (spin-polarised, cell with vacuum): from 47 s (40 atoms, 12 k-points, 5 steps) to 4.2 min (120 atoms, 6 k-points, 5 steps) on 16 vCPUs (AMD EPYC), summing to 18 min.", "r²SCAN single point, 18 runs (spin-polarised): from 7 s (20 atoms, 100 k-points) to 7.0 min (60 atoms, 72 k-points, cell with vacuum) on 16 vCPUs (AMD EPYC), summing to 30 min.", "r²SCAN single point with band energies, 5 runs (spin-polarised): from 14 s (20 atoms, 64 k-points, bands at 1 k-point) to 7.1 min (120 atoms, 12 k-points, bands at 14 k-points, cell with vacuum) on 16 vCPUs (AMD EPYC), summing to 18 min.", "r²SCAN single point with band energies (20 atoms, 24 k-points, bands at 1 k-point, spin-polarised): 19 s on 4 vCPUs (AMD EPYC).", "HSE06 single point with band energies, 2 runs (20 atoms, 24 k-points, bands at 4 k-points, spin-polarised): 34 to 39 s each on 16 vCPUs (AMD EPYC).", "PBEsol+U single point, 6 runs (20 atoms, 8 k-points, spin-polarised): 11 to 12 s each on 4 vCPUs (AMD EPYC), summing to 69 s.", "PBEsol+U search for the lowest filling of the orbitals (20 atoms, 8 k-points, spin-polarised, light settings): 9 s on 4 vCPUs (AMD EPYC).", "HSE06 single point, 4 runs (spin-polarised, cell with vacuum): from 2.6 min (40 atoms, 6 k-points) to 15 min (80 atoms, 4 k-points) on 16 vCPUs (AMD EPYC), summing to 31 min.", "Together these used 29 vCPU-hours.", "These runs were for 5 cuts of its faces together."]}}